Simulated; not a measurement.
{"reaction": "AsMe2(OH) → AsMe2 + OH", "what": "Loss of OH from hydroxydimethylarsine as a radical, in the gas", "ligands": {"Me": "methyl", "OH": "hydroxo"}, "about": "Each species is calculated as one uncharged molecule in vacuum, in its lowest form found, whatever its form in a real solid, liquid or vapour. Molecules are chosen to fill series, and some have never been made.", "series": ["Loss of OH from MMe2(OH) as a radical, in the gas", "Loss of X from AsMe2X as a radical, in the gas", "Loss of OH from As(OH)Z2 as a radical, in the gas"], "method": {"program": "The DFT code, in Gaussian basis sets, with all electrons and scalar relativity (X2C).", "structures": "Shapes, conformers and spins were searched with the learned potential OrbMol-v2. The lowest few of each spin were then relaxed in PBE0-D3(BJ), which also gave the harmonic vibrations. That used x2c-TZVPPall on C and H, and the energies' basis on other atoms.", "energies": "Single points on those structures, each with a search for lower electronic states, in x2c-TZVPPall (quadruple zeta from K on) with added diffuse functions, and with no counterpoise correction. Open shells are unrestricted, and so is a singlet where that lowers it. Each species has the spin that is lowest in ωB97M-V, which is the main method. ωB97M(2) is a double hybrid.", "CCSD(T)": "On restricted Hartree–Fock orbitals, in x2c-TZVPPall, plus MP2's change on going to x2c-QZVPPall with added diffuse functions. Hf to Hg instead have cc-pwCVTZ-PP and cc-pwCVQZ-PP, with core potentials. The valence is correlated, with any shells just under it, and the rest is frozen. It isn't extrapolated to a complete basis.", "thermal_terms": "An ideal gas at 1 bar, of rigid rotors with PBE0-D3(BJ)'s unscaled harmonic vibrations. The entropy of modes under about 100 cm⁻¹ is damped by Grimme's formula. Only one conformer counts, so entropies and free energies of floppy molecules are rough. All the methods share these terms, and the spin–orbit shift.", "charges_and_bond_orders": "Intrinsic charges and spin populations come from the DFT code's own form of intrinsic atomic orbitals, and bond orders are Wiberg–Mayer indices in similar orbitals.", "spin_orbit_coupling": "Only degenerate radicals' first-order lowering is counted, from their PBE0 orbitals, or for a free atom from the DFT code's built-in PBE atom."}, "check_against_measurements": "This reaction counts as unchecked, as the check had too few cases like it. On 36 measured main-group bond enthalpies (nearly all to H, halogens or alkyls, and none of them to Ga or In), ωB97M-V is off by a mean of 10 kJ/mol (3.1%), and passes the marks that were set beforehand.", "check_of_the_search": "Of 139 random reactions that were searched again, with 2.5 times the effort and other random starts, 0 of 263 species and 2 of 32 saddles came out over 4 kJ/mol lower. The largest fall in a barrier was 41 kJ/mol (13%). The reaction enthalpies moved by a mean of 0.1 kJ/mol (0.04%). That leaves out 1 whose repeat hadn't ended.", "products_less_reactants": {"enthalpy_at_298_K_kJ_per_mol": {"ωB97M-V": 350.8, "PBE0-D3(BJ)": 341.5, "r²SCAN-D4": 341.0, "ωB97M(2)": 359.6, "CCSD(T)": 350.4}, "agreement": "The 5 values agree on its sign. They span 19 kJ/mol, or 5% of ωB97M-V's.", "its_parts_kJ_per_mol": {"ωB97M-V electronic energy": 363.2, "spin–orbit shift": -0.8, "PBE0-D3(BJ) zero-point energy": -16.4, "heating to 298 K": 4.9}, "PBE0-D3(BJ)_entropy_at_298_K_J_per_mol_K": 152, "ωB97M-V_Gibbs_energy_at_1_bar_kJ_per_mol": {"298 K": 306, "500 K": 275, "700 K": 245}, "D3(BJ)_dispersion's_part_of_PBE0's_value_kJ_per_mol": 4.4}, "the_broken_bond_in_PBE0-D3(BJ)": {"ligand": "OH", "distances_Å": {"As–O": 1.81}, "bond_order": 0.81, "relaxed_force_constant_N_per_m": 334, "ligand's_intrinsic_charge_e": -0.42, "ligand's_Bader_charge_e": -0.61, "electronic_energy_to_part_the_unrelaxed_fragments_kJ_per_mol": 355, "their_relaxation_afterwards_kJ_per_mol": {"the rest": -1, "the ligand": 0}}, "ceilings_on_the_rate": {"method": "A rough ceiling, as no path was searched: the equilibrium constant, times the rate at which the two products would rejoin if every collision of hard spheres 5 Å across did so, and at most kT/h. A barrier to rejoining, a change of spin or the need to line up makes the real rate lower, perhaps by powers of ten. It's the forward rate alone, in the high-pressure limit, so a small molecule at a reactor's pressure can be far slower, and a surface far faster. The rates aren't checked against measurements, and an error of 10 kJ/mol changes one 8-fold at 300 °C. The methods share their entropies, whose error can be tenfold too, and isn't in the spread.", "200 °C": {"log10_of_the_rate_per_s": {"ωB97M-V": -20.8, "PBE0-D3(BJ)": -19.8, "r²SCAN-D4": -19.7, "ωB97M(2)": -21.8, "CCSD(T)": -20.8}, "spread_across_methods_in_powers_of_ten": 2.1, "in_ωB97M-V": {"set_by": "the products' parting", "ΔH_kJ_per_mol": 351, "log10_of_the_prefactor_of_exp(−ΔH/RT)_per_s": 17.9}}, "300 °C": {"log10_of_the_rate_per_s": {"ωB97M-V": -14.1, "PBE0-D3(BJ)": -13.3, "r²SCAN-D4": -13.2, "ωB97M(2)": -14.9, "CCSD(T)": -14.1}, "spread_across_methods_in_powers_of_ten": 1.7, "in_ωB97M-V": {"set_by": "the products' parting", "ΔH_kJ_per_mol": 350, "log10_of_the_prefactor_of_exp(−ΔH/RT)_per_s": 17.8}}, "400 °C": {"log10_of_the_rate_per_s": {"ωB97M-V": -9.4, "PBE0-D3(BJ)": -8.7, "r²SCAN-D4": -8.6, "ωB97M(2)": -10.1, "CCSD(T)": -9.4}, "spread_across_methods_in_powers_of_ten": 1.4, "in_ωB97M-V": {"set_by": "the products' parting", "ΔH_kJ_per_mol": 350, "log10_of_the_prefactor_of_exp(−ΔH/RT)_per_s": 17.7}}}, "species": [{"species": "AsMe2(OH)", "name": "hydroxydimethylarsine", "formula": "C2H7AsO", "spin": "singlet", "starts_relaxed": {"by the learned potential": 24, "by DFT, until clearly higher": 2}, "in_PBE0-D3(BJ)": {"bonds_to_the_centre": [{"ligand": "Me", "count": 2, "distances_Å": {"As–C": 1.952}, "bond_order": 0.96, "relaxed_force_constant_N_per_m": 246, "ligand's_intrinsic_charge_e": -0.19}, {"ligand": "OH", "count": 1, "distances_Å": {"As–O": 1.81}, "bond_order": 0.81, "relaxed_force_constant_N_per_m": 334, "ligand's_intrinsic_charge_e": -0.42}], "angles_degrees": {"C–As–C": [96], "C–As–O": [96]}, "centre's_charge_e": {"intrinsic": 0.8, "Bader": 1.19}, "dipole_moment_D": 0.88, "highest_filled_level_eV": -6.85, "orbital_gap_eV": 6.57, "zero_point_energy_kJ_per_mol": 229.6, "entropy_at_298_K_J_per_mol_K": 341, "strongest_harmonic_infrared_bands_[cm⁻¹,km/mol]": [[155, 38], [596, 42], [652, 86], [1025, 98], [3911, 87]], "atoms_Å": "As 0.000 0.000 0.000; C 1.174 -1.531 -0.294; H 2.149 -1.181 -0.628; H 0.741 -2.186 -1.050; H 1.294 -2.078 0.643; C -1.622 -1.035 0.327; H -1.515 -1.584 1.264; H -2.474 -0.360 0.406; H -1.780 -1.732 -0.495; O -0.331 0.321 -1.751; H -0.201 1.255 -1.920"}}, {"species": "AsMe2", "name": "dimethylarsenic", "formula": "C2H6As", "spin": "doublet", "⟨S²⟩_in_ωB97M-V": 0.753, "starts_relaxed": {"by the learned potential": 16, "by DFT, until clearly higher": 1}, "in_PBE0-D3(BJ)": {"bonds_to_the_centre": [{"ligand": "Me", "count": 2, "distances_Å": {"As–C": 1.963}, "bond_order": 1.01, "relaxed_force_constant_N_per_m": 243, "ligand's_intrinsic_charge_e": -0.17}], "angles_degrees": {"C–As–C": [96]}, "centre's_charge_e": {"intrinsic": 0.34, "Bader": 0.58}, "centre's_intrinsic_spin_population": 0.99, "dipole_moment_D": 1.13, "highest_filled_level_eV": -5.79, "orbital_gap_eV": 3.56, "zero_point_energy_kJ_per_mol": 190.6, "entropy_at_298_K_J_per_mol_K": 309, "strongest_harmonic_infrared_bands_[cm⁻¹,km/mol]": [[589, 31], [912, 22], [1459, 19], [3046, 22], [3156, 14]], "atoms_Å": "As 0.000 0.000 0.000; C 1.621 -0.310 -1.063; H 2.457 0.257 -0.650; H 1.878 -1.371 -1.050; H 1.450 0.003 -2.092; C 0.733 -0.680 1.690; H -0.020 -0.608 2.472; H 1.035 -1.723 1.577; H 1.607 -0.094 1.979"}}, {"species": "OH", "name": "hydroxyl radical", "formula": "HO", "smiles": "[OH]", "spin": "doublet", "⟨S²⟩_in_ωB97M-V": 0.753}], "run_times": ["search over shapes, conformers and spins, with the learned potential OrbMol-v2, 3 runs (2 to 11 atoms): 14 to 37 s each on 4 vCPUs (AMD EPYC, Intel Xeon).", "PBE0-D3(BJ) relaxations and vibrations, in the DFT code, 3 runs (2 to 11 atoms): 5 to 120 s each on 4 vCPUs (AMD EPYC).", "single points in four functionals, with PBE0's charges and bond orders, in the DFT code, 3 runs (2 to 11 atoms): 8 to 80 s each on 4 vCPUs (AMD EPYC).", "CCSD(T) in a triple-zeta basis, and MP2 in a quadruple-zeta one, in the DFT code (11 atoms): 25 s on 16 vCPUs (AMD EPYC).", "CCSD(T) in a triple-zeta basis, and MP2 in a quadruple-zeta one, in the DFT code (9 atoms): 69 s on 8 vCPUs (AMD EPYC).", "CCSD(T) in a triple-zeta basis, and MP2 in a quadruple-zeta one, in the DFT code (2 atoms): 3 s on 4 vCPUs (AMD EPYC).", "PBE0-D3(BJ) single points of the two unrelaxed fragments, in the DFT code (9 atoms): 4 s on 4 vCPUs (AMD EPYC)."]}